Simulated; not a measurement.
{"formula": "Ag3PO4", "space_group": "Pmn2_1", "property": "orbital make-up of the electronic states", "method": {"name": "r²SCAN, with Löwdin's projections of the states", "program": "our DFT code", "known_error": "In our tests on 61 crystals, our DFT code and VASP agreed within 0.05 eV on a centre and 1 point on a share nine times in ten, but another choice of orbitals often changes a share by 10 to 60% of itself, and typically moves a centre by 0.1 eV, or by 0.3 for an early metal's d and 0.7 for a metal's p."}, "notes": ["Our DFT code projects the states on free atoms' orbitals, made orthogonal by Löwdin's method, and our own script averages over energy, so counts and shares are approximate.", "A shell's centre is the mean energy of the middle 80% of its filled states, over all its element's atoms, and its marks are the means around their 10% and 90% points. Its count includes its share of the bonds, so a formally empty shell has one too.", "What a shell has below the lowest energy that is counted, as in the 2s bands of N, O and F, is left out, so its count can be short.", "Energies are from the valence-band top, and states are counted down to −12 eV. A shell may have gaps between its marks, so its centre is a mean and needn't be a level. Weight in a distant band can pull a mark far out, and the centre too.", "The shares of the highest filled and the lowest empty state are means over any states that are degenerate with them. Those within 0.3 eV can differ, since a flatter band nearby can outweigh that state.", "The remaining notes are on the crystal's structure and ground state.", "r²SCAN puts Cu's and Ag's filled d levels too high, so such a compound's gap is typically 0.8 to 1.5 eV too narrow, and can close."], "caution": "Some of these results are doubtful; see the notes after them.", "values": {"filled_shells": {"Ag 4d": {"electrons_per_atom": 9.9, "centre_eV": -1.91, "lower_mark_eV": -3.7, "upper_mark_eV": -0.7}, "P 3p": {"electrons_per_atom": 1.1, "centre_eV": -6.04, "lower_mark_eV": -6.6, "upper_mark_eV": -2.4}, "O 2p": {"electrons_per_atom": 5.1, "centre_eV": -3.92, "lower_mark_eV": -7.0, "upper_mark_eV": -0.7}}, "shares_within_0.3_eV_of_the_valence_band_top_percent": {"Ag 4d": 53, "O 2p": 46, "the rest": 2}, "shares_within_0.3_eV_of_the_conduction_band_bottom_percent": {"Ag 4d": 7, "O 2p": 6, "the rest": 87}, "shares_of_the_highest_filled_state_percent": {"O 2p": 50, "Ag 4d": 49, "the rest": 1}, "shares_of_the_lowest_empty_state_percent": {"Ag 4d": 8, "O 2p": 2, "the rest": 90}}, "structure": {"cell": {"a": 6.737, "b": 6.17, "c": 5.415}, "sites": [["Ag", "2a", 0, 0.1896, 0], ["Ag", "4b", 0.2128, 0.2924, 0.4663], ["P", "2a", 0, 0.7933, 0.4612], ["O", "2a", 0, 0.0129, 0.5976], ["O", "2a", 0, 0.8275, 0.179], ["O", "4b", 0.1872, 0.6629, 0.5385]], "relaxed_in": "r²SCAN", "starting_structure": "a calculated one from the Open Quantum Materials Database"}, "ground_state": {"method": "r²SCAN", "program": "our DFT code", "energy_above_hull_meV_per_atom": 24, "magnetic_order": "none"}, "notes_on_the_results": {"notes": ["The rest of the states lies in shells that aren't named, such as most elements' outer s, or in no orbital, as between the atoms. At the conduction-band bottom it is so large that the named shells are a poor description. Most metals' empty p shells aren't projected on, so their neighbours' counts and shares take in part of that weight.", "The remaining notes are on the crystal's structure and ground state.", "The crystal lies 24 meV per atom above another structure of this formula, one built by analogy with a form of Ag₃VO₄, in space group C2/c.", "Another structure of this formula, a measured one (COD 1007043) in space group P-43n, lies 12 meV per atom below the crystal."]}, "run_times": {"this_property": ["Our DFT code, r²SCAN single point with density of states (16 atoms, 150 k-points, 810-point k-mesh for the density of states): 36 s on 16 vCPUs (AMD EPYC)."]}}